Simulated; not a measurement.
{"formula": "Rb2NbI6", "space_group": "C2/m", "property": "effective masses", "method": {"name": "r²SCAN+rVV10 without spin–orbit coupling or phonons, as the bare bands' conductivity masses, averaged over each edge's carriers at 300 K", "program": "The DFT code and BoltzTraP2 26.3.1"}, "notes": ["A carrier's mass is the harmonic mean over directions.", "The distance to the next band is the least at one k-point, among the states within 0.1 eV of the edge.", "Spin–orbit coupling on its heavy atoms can change the masses markedly.", "The moments are held in their order, which a real crystal may have lost at 300 K. Another order, even of nearly the same energy, can halve or double a heavy mass.", "Values are capped at 50 mₑ. A heavier mass is only rough, and the interpolation's noise can make it far too light.", "The magnetic cell is 4 times as large as the crystal's primitive cell. That folds the bands, so the next band can be the same one, brought from another wavevector.", "The remaining notes are on the crystal's structure and ground state.", "Without a U, the gap in r²SCAN+rVV10 of a compound with moments on an open d shell can be several times too narrow.", "r²SCAN+rVV10 can choose the wrong magnetic order, or give one to a crystal that really has none."], "caution": "Some of these results are doubtful; see the notes after them.", "structure": {"cell": {"a": 13.298, "b": 8.225, "c": 8.548, "beta": 128.71}, "sites": [["Rb", "4i", 0.2475, 0, 0.7292], ["Nb", "2a", 0, 0, 0], ["I", "4i", 0.2628, 0, 0.3116], ["I", "8j", 0.0343, 0.2414, 0.8013]], "relaxed_in": "r²SCAN+rVV10", "starting_structure": "a calculated one, made by putting other elements into a structure from the Materials Project or the Crystallography Open Database and relaxing it with the learned potential PET-OMat"}, "values": {"electron_mass_mₑ": 3.8, "electron_masses_by_direction_mₑ": {"at 14° from the normal to the bc plane": 3.0, "at 14° from c": 4.4, "along b": 4.6}, "electron_density_of_states_mass_mₑ": 5.4, "effective_density_of_conduction_states_at_300_K_per_cm3": 3.1e+20, "distance_to_the_next_conduction_band_of_its_spin_eV": 0.0, "hole_mass_mₑ": 4.1, "hole_masses_by_direction_mₑ": {"along b": 1.4, "at 19° from the normal to the ab plane": "over 50", "at 19° from a": "over 50"}, "hole_density_of_states_mass_mₑ": 5.3, "effective_density_of_valence_states_at_300_K_per_cm3": 3.1e+20, "distance_to_the_next_valence_band_of_its_spin_eV": 0.07}, "ground_state": {"method": "r²SCAN+rVV10", "program": "dft", "energy_above_hull_meV_per_atom": 0, "magnetic_order": "antiferromagnetic", "kind_of_order_is_decided_in_this_method": false}, "notes_on_the_results": {"notes": ["Holes: 1.39 mₑ along b, 210 at 19° from the normal to the ab plane and 6400 at 19° from a, with a harmonic mean of 4.15. Their density-of-states mass, with all bands and valleys, is 5.34 mₑ. At the edge's own wavevector, the next band of its spin lies 0.10 eV lower. Among the states within 0.1 eV of the edge, that vertical distance falls to about 0.07 eV.", "The gap of these bands, 0.37 eV, is well under HSE06's, 1.31, so their edges may be other states than the real ones, or have other shapes.", "The remaining notes are on the crystal's structure and ground state.", "The crystal's relaxation began in space group Fm-3m with 9 atoms in the primitive cell, and didn't keep that symmetry.", "The magnetic order is undecided, since the lowest states are too close to rank with confidence.", "The gap depends on the order: in r²SCAN+rVV10 and on the same k-points, another state, with a net moment of 1.0 μB per formula unit, has a gap that is 0.18 eV narrower.", "The ground state's band edges weren't searched for again with spin–orbit coupling, so its gap with that may be too wide."], "on_the_method": {"known_error": "We have no test on magnets or on bands as narrow as its electrons' and holes', whose masses depend strongly on the functional, and whose real carriers often hop as small polarons."}}, "run_times": {"this_property": ["r²SCAN+rVV10 single point with band energies, 9 runs (36 atoms, 36 k-points, spin-polarised): from 1.9 min (bands at 7 k-points) to 15 min (bands at 160 k-points) on 16 vCPUs (Intel Xeon), summing to 67 min.", "BoltzTraP2, band interpolation and Boltzmann transport (36 atoms, 12 bands, 259 irreducible k-points): 7 s on 4 vCPUs (Intel Xeon).", "Together these used 18 vCPU-hours."]}}